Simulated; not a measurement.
{"material": "amorphous Sc₀.₅Si₀.₅O₁.₀₇N₀.₄₆ on GaN", "family": "amorphous insulators on GaN and silicon carbide", "design": {"channel": "GaN", "host": "Si", "guest": "Sc", "share": 0.5, "nitrogen": 0.3}, "what": "one periodic stack of amorphous Sc₀.₅Si₀.₅O₁.₀₇N₀.₄₆ and GaN(0001), with two interfaces", "formula": "Ga120Sc24H18N144O57Si24", "method": "Quenched from the melt with the learned potential PET-MAD, and partly relaxed in r²SCAN with the channel's inner planes held. The barriers use this stack's line-up, HSE06 edges for the channel, and dielectric-dependent PBE0 edges for the vibrating glass. The channel is two mirrored halves, whose backs are capped with hydrogen and face each other across a gap.", "check_against_measurements": {"summary": "Barriers for holes were compared with 18 photoemission values from three groups, mostly of simple oxides on GaN. A change of insulator within one group's values was 0.63 eV off, against 1.03 eV for predicting no change, but among the metal oxides alone it was hardly better than predicting no change. Barriers for electrons failed the same check (1.6 eV off, no better than no change), and oxynitrides, the interface's own dipole and the other properties are unchecked.", "properties": {"barrier for holes": {"bar": "missed, with an error in a change of 0.63 eV, where 0.5 was allowed and predicting no change gives 1.03", "least_change_taken_as_resolved": "0.65 eV"}}, "failed": {"barrier for electrons": "an error in a change of 1.63 eV, against a bar of 0.50 and 1.60 for predicting no change"}}, "known_limit": "Against 12 measured cases on GaN and SiC, ten of this method's conduction edges were within about 0.8 eV, as often high as low. MgO's was about 3 eV too low, and that of an oxide of Al and Ti 1.5 eV too high. So a change in the barrier for electrons between insulators was no better than predicting none.", "caveats": ["By our own rule, a cell is partly crystallised if its cations' strongest Bragg peak is over half a perfect crystal's. Glassy ones have 0.15 to 0.4 of it, and some lie between.", "The hybrid's gaps of these glasses can miss those of real films by about 2 eV either way. Silica's is 9.9 eV against a measured 8.9 (Afanas'ev and Stesmans, 2000), and MgO's barriers on GaN are 2.3 eV for holes and 0.1 for electrons, against a measured 1.2 and 2.8 (Supardan and colleagues, 2019)."], "against_photoemission": "This very pair wasn't compared. In the check's SiO₂ on GaN, the barrier for holes is within 0.1 eV of the median of 2 series of measurements (whose values span 1.2 eV). Nitrogen moves the valence edge, and this design may miss by another amount.", "quench_ps": 13.8, "partly_crystallised": false, "strongest_bragg_peak_of_the_cations": 0.219, "barriers_ev": {"electrons": 2.387, "holes": 0.088}, "r2scan_gap_at_one_k_point_ev": 1.453, "largest_force_left_ev_angstrom": 0.088, "structure_from_learned_potential": {"lattice_angstrom": [[9.567, 5.524, 0.0], [-9.567, 5.524, 0.0], [0.0, 0.0, 46.108]], "sites_fractional": [["Ga", 0.9984, 0.4981, 0.6088], ["Ga", 0.1711, 0.8338, 0.6078], ["Ga", 0.0049, 0.0102, 0.6059], ["Ga", 0.1658, 0.3325, 0.6094], ["Ga", 0.3284, 0.6587, 0.609], ["Ga", 0.3379, 0.1655, 0.6086], ["Ga", 0.4986, 0.4972, 0.6126], ["Ga", 0.6761, 0.829, 0.6077], ["Ga", 0.5054, 0.9928, 0.609], ["Ga", 0.6666, 0.3355, 0.6098], ["Ga", 0.84, 0.6693, 0.6063], ["Ga", 0.8347, 0.166, 0.6077], ["N", 0.165, 0.6658, 0.5948], ["N", 0.3403, 0.9998, 0.5951], ["N", 0.1757, 0.1722, 0.5944], ["N", 0.3332, 0.4957, 0.5951], ["N", 0.5025, 0.8248, 0.595], ["N", 0.4998, 0.3334, 0.5957], ["N", 0.6662, 0.6583, 0.5948], ["N", 0.8349, 0.001, 0.5928], ["N", 0.6667, 0.1666, 0.5962], ["N", 0.8337, 0.498, 0.5941], ["N", 0.0084, 0.8424, 0.5942], ["N", 0.0003, 0.333, 0.5944], ["Ga", 0.1665, 0.6662, 0.5522], ["Ga", 0.3346, 0.0004, 0.5523], ["Ga", 0.1687, 0.1684, 0.552], ["Ga", 0.3338, 0.4991, 0.5528], ["Ga", 0.5002, 0.8318, 0.5525], ["Ga", 0.5001, 0.3343, 0.553], ["Ga", 0.6654, 0.6646, 0.5524], ["Ga", 0.8331, 0.0001, 0.5513], ["Ga", 0.6666, 0.167, 0.5528], ["Ga", 0.8333, 0.499, 0.5521], ["Ga", 0.0014, 0.8347, 0.5517], ["Ga", 0.0004, 0.3334, 0.5522], ["N", 0.0, 0.5, 0.5383], ["N", 0.1667, 0.8333, 0.5383], ["N", 0.0, 0.0, 0.5383], ["N", 0.1667, 0.3333, 0.5383], ["N", 0.3333, 0.6667, 0.5383], ["N", 0.3333, 0.1667, 0.5383], ["N", 0.5, 0.5, 0.5383], ["N", 0.6667, 0.8333, 0.5383], ["N", 0.5, 0.0, 0.5383], ["N", 0.6667, 0.3333, 0.5383], ["N", 0.8333, 0.6667, 0.5383], ["N", 0.8333, 0.1667, 0.5383], ["Ga", 0.0, 0.5, 0.4959], ["Ga", 0.1667, 0.8333, 0.4959], ["Ga", 0.0, 0.0, 0.4959], ["Ga", 0.1667, 0.3333, 0.4959], ["Ga", 0.3333, 0.6667, 0.4959], ["Ga", 0.3333, 0.1667, 0.4959], ["Ga", 0.5, 0.5, 0.4959], ["Ga", 0.6667, 0.8333, 0.4959], ["Ga", 0.5, 0.0, 0.4959], ["Ga", 0.6667, 0.3333, 0.4959], ["Ga", 0.8333, 0.6667, 0.4959], ["Ga", 0.8333, 0.1667, 0.4959], ["N", 0.1667, 0.6667, 0.482], ["N", 0.3333, 1.0, 0.482], ["N", 0.1667, 0.1667, 0.482], ["N", 0.3333, 0.5, 0.482], ["N", 0.5, 0.8333, 0.482], ["N", 0.5, 0.3333, 0.482], ["N", 0.6667, 0.6667, 0.482], ["N", 0.8333, 1.0, 0.482], ["N", 0.6667, 0.1667, 0.482], ["N", 0.8333, 0.5, 0.482], ["N", 0.0, 0.8333, 0.482], ["N", 1.0, 0.3333, 0.482], ["Ga", 0.1667, 0.6667, 0.4395], ["Ga", 0.3333, 1.0, 0.4395], ["Ga", 0.1667, 0.1667, 0.4395], ["Ga", 0.3333, 0.5, 0.4395], ["Ga", 0.5, 0.8333, 0.4395], ["Ga", 0.5, 0.3333, 0.4395], ["Ga", 0.6667, 0.6667, 0.4395], ["Ga", 0.8333, 1.0, 0.4395], ["Ga", 0.6667, 0.1667, 0.4395], ["Ga", 0.8333, 0.5, 0.4395], ["Ga", 0.0, 0.8333, 0.4395], ["Ga", 1.0, 0.3333, 0.4395], ["N", 0.0, 0.5, 0.4257], ["N", 0.1667, 0.8333, 0.4257], ["N", 0.0, 0.0, 0.4257], ["N", 0.1667, 0.3333, 0.4257], ["N", 0.3333, 0.6667, 0.4257], ["N", 0.3333, 0.1667, 0.4257], ["N", 0.5, 0.5, 0.4257], ["N", 0.6667, 0.8333, 0.4257], ["N", 0.5, 0.0, 0.4257], ["N", 0.6667, 0.3333, 0.4257], ["N", 0.8333, 0.6667, 0.4257], ["N", 0.8333, 0.1667, 0.4257], ["Ga", 0.0, 0.5, 0.3832], ["Ga", 0.1667, 0.8333, 0.3832], ["Ga", 0.0, 0.0, 0.3832], ["Ga", 0.1667, 0.3333, 0.3832], ["Ga", 0.3333, 0.6667, 0.3832], ["Ga", 0.3333, 0.1667, 0.3832], ["Ga", 0.5, 0.5, 0.3832], ["Ga", 0.6667, 0.8333, 0.3832], ["Ga", 0.5, 0.0, 0.3832], ["Ga", 0.6667, 0.3333, 0.3832], ["Ga", 0.8333, 0.6667, 0.3832], ["Ga", 0.8333, 0.1667, 0.3832], ["N", 0.1667, 0.6667, 0.3693], ["N", 0.3333, 1.0, 0.3693], ["N", 0.1667, 0.1667, 0.3693], ["N", 0.3333, 0.5, 0.3693], ["N", 0.5, 0.8333, 0.3693], ["N", 0.5, 0.3333, 0.3693], ["N", 0.6667, 0.6667, 0.3693], ["N", 0.8333, 1.0, 0.3693], ["N", 0.6667, 0.1667, 0.3693], ["N", 0.8333, 0.5, 0.3693], ["N", 0.0, 0.8333, 0.3693], ["N", 1.0, 0.3333, 0.3693], ["H", 0.3333, 1.0, 0.3472], ["H", 0.1667, 0.1667, 0.3472], ["H", 0.3333, 0.5, 0.3472], ["H", 0.5, 0.8333, 0.3472], ["H", 0.6667, 0.6667, 0.3472], ["H", 0.6667, 0.1667, 0.3472], ["H", 0.8333, 0.5, 0.3472], ["H", 0.0, 0.8333, 0.3472], ["H", 1.0, 0.3333, 0.3472], ["Ga", 0.0067, 0.5016, 0.0007], ["Ga", 0.1682, 0.8383, 0.005], ["Ga", 0.0024, 0.0039, 0.0044], ["Ga", 0.1681, 0.3309, 0.9972], ["Ga", 0.3358, 0.6704, 0.9983], ["Ga", 0.3345, 0.1694, 0.9981], ["Ga", 0.5012, 0.4998, 0.9991], ["Ga", 0.671, 0.839, 0.9996], ["Ga", 0.4988, 0.9979, 0.0041], ["Ga", 0.6712, 0.326, 0.9995], ["Ga", 0.8398, 0.6695, 0.001], ["Ga", 0.8375, 0.1717, 0.0008], ["N", 0.1704, 0.6706, 0.0144], ["N", 0.3355, 0.0058, 0.0161], ["N", 0.1725, 0.1715, 0.0144], ["N", 0.3336, 0.5004, 0.0124], ["N", 0.5024, 0.8309, 0.0142], ["N", 0.5066, 0.3343, 0.0123], ["N", 0.6695, 0.669, 0.0121], ["N", 0.8329, 0.0033, 0.0155], ["N", 0.6685, 0.1644, 0.0149], ["N", 0.8349, 0.4972, 0.0126], ["N", 0.0004, 0.8348, 0.0169], ["N", 0.0058, 0.3349, 0.0141], ["Ga", 0.1677, 0.6666, 0.0567], ["Ga", 0.3336, 0.0019, 0.0575], ["Ga", 0.1687, 0.1687, 0.0564], ["Ga", 0.3327, 0.4995, 0.0553], ["Ga", 0.5001, 0.8318, 0.0565], ["Ga", 0.5007, 0.333, 0.0555], ["Ga", 0.6667, 0.6671, 0.0557], ["Ga", 0.8325, 0.0003, 0.0571], ["Ga", 0.6676, 0.167, 0.0571], ["Ga", 0.8335, 0.4993, 0.056], ["Ga", 0.9997, 0.8334, 0.0581], ["Ga", 0.0016, 0.3332, 0.0562], ["N", 0.0, 0.5, 0.0702], ["N", 0.1667, 0.8333, 0.0702], ["N", 0.0, 0.0, 0.0702], ["N", 0.1667, 0.3333, 0.0702], ["N", 0.3333, 0.6667, 0.0702], ["N", 0.3333, 0.1667, 0.0702], ["N", 0.5, 0.5, 0.0702], ["N", 0.6667, 0.8333, 0.0702], ["N", 0.5, 0.0, 0.0702], ["N", 0.6667, 0.3333, 0.0702], ["N", 0.8333, 0.6667, 0.0702], ["N", 0.8333, 0.1667, 0.0702], ["Ga", 0.0, 0.5, 0.1127], ["Ga", 0.1667, 0.8333, 0.1127], ["Ga", 0.0, 0.0, 0.1127], ["Ga", 0.1667, 0.3333, 0.1127], ["Ga", 0.3333, 0.6667, 0.1127], ["Ga", 0.3333, 0.1667, 0.1127], ["Ga", 0.5, 0.5, 0.1127], ["Ga", 0.6667, 0.8333, 0.1127], ["Ga", 0.5, 0.0, 0.1127], ["Ga", 0.6667, 0.3333, 0.1127], ["Ga", 0.8333, 0.6667, 0.1127], ["Ga", 0.8333, 0.1667, 0.1127], ["N", 0.1667, 0.6667, 0.1265], ["N", 0.3333, 1.0, 0.1265], ["N", 0.1667, 0.1667, 0.1265], ["N", 0.3333, 0.5, 0.1265], ["N", 0.5, 0.8333, 0.1265], ["N", 0.5, 0.3333, 0.1265], ["N", 0.6667, 0.6667, 0.1265], ["N", 0.8333, 1.0, 0.1265], ["N", 0.6667, 0.1667, 0.1265], ["N", 0.8333, 0.5, 0.1265], ["N", 0.0, 0.8333, 0.1265], ["N", 1.0, 0.3333, 0.1265], ["Ga", 0.1667, 0.6667, 0.169], ["Ga", 0.3333, 1.0, 0.169], ["Ga", 0.1667, 0.1667, 0.169], ["Ga", 0.3333, 0.5, 0.169], ["Ga", 0.5, 0.8333, 0.169], ["Ga", 0.5, 0.3333, 0.169], ["Ga", 0.6667, 0.6667, 0.169], ["Ga", 0.8333, 1.0, 0.169], ["Ga", 0.6667, 0.1667, 0.169], ["Ga", 0.8333, 0.5, 0.169], ["Ga", 0.0, 0.8333, 0.169], ["Ga", 1.0, 0.3333, 0.169], ["N", 0.0, 0.5, 0.1829], ["N", 0.1667, 0.8333, 0.1829], ["N", 0.0, 0.0, 0.1829], ["N", 0.1667, 0.3333, 0.1829], ["N", 0.3333, 0.6667, 0.1829], ["N", 0.3333, 0.1667, 0.1829], ["N", 0.5, 0.5, 0.1829], ["N", 0.6667, 0.8333, 0.1829], ["N", 0.5, 0.0, 0.1829], ["N", 0.6667, 0.3333, 0.1829], ["N", 0.8333, 0.6667, 0.1829], ["N", 0.8333, 0.1667, 0.1829], ["Ga", 0.0, 0.5, 0.2253], ["Ga", 0.1667, 0.8333, 0.2253], ["Ga", 0.0, 0.0, 0.2253], ["Ga", 0.1667, 0.3333, 0.2253], ["Ga", 0.3333, 0.6667, 0.2253], ["Ga", 0.3333, 0.1667, 0.2253], ["Ga", 0.5, 0.5, 0.2253], ["Ga", 0.6667, 0.8333, 0.2253], ["Ga", 0.5, 0.0, 0.2253], ["Ga", 0.6667, 0.3333, 0.2253], ["Ga", 0.8333, 0.6667, 0.2253], ["Ga", 0.8333, 0.1667, 0.2253], ["N", 0.1667, 0.6667, 0.2392], ["N", 0.3333, 1.0, 0.2392], ["N", 0.1667, 0.1667, 0.2392], ["N", 0.3333, 0.5, 0.2392], ["N", 0.5, 0.8333, 0.2392], ["N", 0.5, 0.3333, 0.2392], ["N", 0.6667, 0.6667, 0.2392], ["N", 0.8333, 1.0, 0.2392], ["N", 0.6667, 0.1667, 0.2392], ["N", 0.8333, 0.5, 0.2392], ["N", 0.0, 0.8333, 0.2392], ["N", 1.0, 0.3333, 0.2392], ["H", 0.3333, 1.0, 0.2613], ["H", 0.1667, 0.1667, 0.2613], ["H", 0.3333, 0.5, 0.2613], ["H", 0.5, 0.8333, 0.2613], ["H", 0.6667, 0.6667, 0.2613], ["H", 0.6667, 0.1667, 0.2613], ["H", 0.8333, 0.5, 0.2613], ["H", 0.0, 0.8333, 0.2613], ["H", 1.0, 0.3333, 0.2613], ["N", 0.7246, 0.0711, 0.8453], ["O", 0.1376, 0.9707, 0.6893], ["Si", 0.8487, 0.0179, 0.9501], ["N", 0.6721, 0.1991, 0.795], ["O", 0.5223, 0.6938, 0.9139], ["Sc", 0.1698, 0.1292, 0.9276], ["Si", 0.5636, 0.729, 0.879], ["O", 0.3739, 0.9919, 0.6941], ["N", 0.4836, 0.0764, 0.8624], ["Sc", 0.4973, 0.3379, 0.6776], ["N", 0.2925, 0.6219, 0.6496], ["N", 0.9805, 0.9884, 0.964], ["O", 0.2, 0.9481, 0.7688], ["Si", 0.1099, 0.5331, 0.7982], ["O", 0.8978, 0.6956, 0.6443], ["O", 0.9968, 0.2616, 0.6944], ["Sc", 0.1003, 0.4554, 0.6763], ["N", 0.6488, 0.0823, 0.9113], ["N", 0.7511, 0.3206, 0.7475], ["O", 0.5967, 0.4815, 0.8384], ["O", 0.8976, 0.7007, 0.9629], ["N", 0.3061, 0.0857, 0.8209], ["Si", 0.0814, 0.6837, 0.8431], ["Sc", 0.1796, 0.1886, 0.858], ["Si", 0.8086, 0.7283, 0.7292], ["Sc", 0.8869, 0.033, 0.8194], ["O", 0.4998, 0.264, 0.903], ["Sc", 0.1601, 0.8454, 0.8931], ["O", 0.1834, 0.5045, 0.9164], ["O", 0.2239, 0.8603, 0.6489], ["O", 0.1984, 0.4554, 0.7911], ["O", 0.6781, 0.2862, 0.9574], ["N", 0.4664, 0.0718, 0.7485], ["Si", 0.3607, 0.9714, 0.8351], ["O", 0.6561, 0.707, 0.7388], ["O", 0.0686, 0.222, 0.8219], ["O", 0.9056, 0.2022, 0.7646], ["O", 0.994, 0.0168, 0.8565], ["O", 0.4406, 0.5908, 0.8626], ["Sc", 0.8337, 0.5247, 0.6685], ["O", 0.9742, 0.6931, 0.8205], ["O", 0.9785, 0.4855, 0.6489], ["N", 0.3401, 0.1552, 0.9568], ["O", 0.2536, 0.0858, 0.8858], ["O", 0.5191, 0.9529, 0.6484], ["Si", 0.4104, 0.1061, 0.8921], ["N", 0.2234, 0.8346, 0.8518], ["Sc", 0.037, 0.3042, 0.9247], ["Sc", 0.9049, 0.5414, 0.9107], ["Sc", 0.8584, 0.1247, 0.7239], ["O", 0.5061, 0.6156, 0.8058], ["O", 0.4557, 0.9744, 0.9651], ["Sc", 0.3663, 0.8079, 0.6718], ["O", 0.8263, 0.7053, 0.6959], ["N", 0.3313, 0.6756, 0.9571], ["Si", 0.5007, 0.9839, 0.7225], ["N", 0.355, 0.9629, 0.9158], ["Sc", 0.4876, 0.2818, 0.819], ["O", 0.3021, 0.5149, 0.698], ["Sc", 0.4501, 0.6565, 0.7262], ["Sc", 0.9125, 0.8602, 0.667], ["Si", 0.6178, 0.0407, 0.8736], ["Sc", 0.7867, 0.6603, 0.839], ["Si", 0.3808, 0.3213, 0.752], ["O", 0.1601, 0.2582, 0.8985], ["N", 0.7213, 0.7619, 0.8681], ["Sc", 0.2627, 0.0465, 0.7265], ["N", 0.2342, 0.2209, 0.7759], ["Si", 0.4653, 0.5195, 0.8338], ["O", 0.1661, 0.6797, 0.7815], ["Sc", 0.6839, 0.9551, 0.6701], ["Si", 0.7995, 0.46, 0.7259], ["Si", 0.9815, 0.1589, 0.6646], ["Si", 0.6352, 0.0372, 0.8117], ["Sc", 0.3689, 0.5299, 0.9342], ["O", 0.7377, 0.8381, 0.6456], ["N", 0.4706, 0.4858, 0.6542], ["O", 0.886, 0.0145, 0.6895], ["O", 0.6742, 0.4283, 0.7033], ["Si", 0.7476, 0.2129, 0.935], ["O", 0.66, 0.365, 0.6493], ["O", 0.1726, 0.3112, 0.9564], ["O", 0.3485, 0.1477, 0.6512], ["N", 0.0286, 0.8943, 0.9157], ["Si", 0.2657, 0.9991, 0.6683], ["O", 0.8717, 0.3424, 0.9158], ["Sc", 0.6092, 0.5804, 0.7754], ["N", 0.4541, 0.9355, 0.8107], ["O", 0.9376, 0.5068, 0.706], ["Si", 0.1954, 0.061, 0.7923], ["O", 0.4901, 0.4825, 0.959], ["O", 0.7328, 0.5251, 0.9182], ["O", 0.6908, 0.8866, 0.9587], ["O", 0.9448, 0.4313, 0.7916], ["O", 0.0261, 0.0516, 0.6459], ["O", 0.1149, 0.5621, 0.8333], ["O", 0.9026, 0.0634, 0.9169], ["O", 0.814, 0.5941, 0.7472], ["Si", 0.4011, 0.5781, 0.668], ["Si", 0.5883, 0.2248, 0.764], ["Sc", 0.3399, 0.8615, 0.7719], ["O", 0.7183, 0.9717, 0.795], ["Si", 0.8332, 0.2885, 0.7757], ["N", 0.3329, 0.3544, 0.8287], ["O", 0.5321, 0.8639, 0.8808], ["O", 0.8373, 0.1386, 0.6479], ["O", 0.0389, 0.4983, 0.9617], ["N", 0.5219, 0.3332, 0.7745], ["Sc", 0.972, 0.7817, 0.7807], ["Sc", 0.5726, 0.3776, 0.9367], ["Sc", 0.888, 0.9157, 0.8888], ["O", 0.9802, 0.6446, 0.8728], ["O", 0.9355, 0.8617, 0.7441], ["O", 0.0292, 0.9718, 0.8006], ["N", 0.3969, 0.8103, 0.7315], ["O", 0.4166, 0.4842, 0.7525], ["N", 0.8446, 0.1681, 0.9595], ["N", 0.3663, 0.2493, 0.7193], ["Sc", 0.5061, 0.8766, 0.9281], ["O", 0.169, 0.8835, 0.9646], ["N", 0.6589, 0.0349, 0.71], ["Si", 0.1701, 0.6047, 0.9412], ["O", 0.1119, 0.6918, 0.924], ["Si", 0.0055, 0.8535, 0.9506], ["Si", 0.336, 0.0025, 0.9502], ["Si", 0.2061, 0.3198, 0.8021], ["O", 0.1155, 0.309, 0.6493], ["O", 0.5131, 0.7369, 0.6835], ["O", 0.781, 0.7128, 0.7985]]}, "structure_after_r2scan": {"lattice_angstrom": [[9.567, 5.524, 0.0], [-9.567, 5.524, 0.0], [0.0, 0.0, 46.108]], "sites_fractional": [["Ga", 0.9953, 0.4977, 0.6089], ["Ga", 0.1682, 0.8335, 0.6079], ["Ga", 0.0012, 0.009, 0.6061], ["Ga", 0.1623, 0.3319, 0.6095], ["Ga", 0.3255, 0.6589, 0.609], ["Ga", 0.3345, 0.1646, 0.6085], ["Ga", 0.4947, 0.4964, 0.6124], ["Ga", 0.6728, 0.8285, 0.6075], ["Ga", 0.5018, 0.9916, 0.609], ["Ga", 0.6629, 0.3352, 0.6096], ["Ga", 0.8373, 0.6692, 0.6065], ["Ga", 0.8313, 0.1652, 0.6074], ["N", 0.162, 0.6657, 0.5947], ["N", 0.3376, 0.9993, 0.595], ["N", 0.1723, 0.1714, 0.5945], ["N", 0.3295, 0.4951, 0.595], ["N", 0.4999, 0.8246, 0.5948], ["N", 0.4961, 0.3325, 0.5954], ["N", 0.6639, 0.658, 0.5947], ["N", 0.8324, 0.0007, 0.5926], ["N", 0.6634, 0.166, 0.596], ["N", 0.8309, 0.498, 0.5941], ["N", 0.0058, 0.842, 0.5942], ["N", 0.9974, 0.3327, 0.5943], ["Ga", 0.166, 0.6662, 0.5524], ["Ga", 0.3344, 0.0003, 0.5524], ["Ga", 0.1683, 0.1685, 0.5522], ["Ga", 0.3333, 0.4991, 0.553], ["Ga", 0.4999, 0.8317, 0.5526], ["Ga", 0.4996, 0.3343, 0.553], ["Ga", 0.6652, 0.6645, 0.5525], ["Ga", 0.8329, 0.0, 0.5513], ["Ga", 0.6661, 0.1669, 0.5529], ["Ga", 0.833, 0.4991, 0.5523], ["Ga", 0.0012, 0.8347, 0.5519], ["Ga", 0.0001, 0.3336, 0.5523], ["N", 0.0, 0.5, 0.5383], ["N", 0.1667, 0.8333, 0.5383], ["N", 0.0, 0.0, 0.5383], ["N", 0.1667, 0.3333, 0.5383], ["N", 0.3333, 0.6667, 0.5383], ["N", 0.3333, 0.1667, 0.5383], ["N", 0.5, 0.5, 0.5383], ["N", 0.6667, 0.8333, 0.5383], ["N", 0.5, 0.0, 0.5383], ["N", 0.6667, 0.3333, 0.5383], ["N", 0.8333, 0.6667, 0.5383], ["N", 0.8333, 0.1667, 0.5383], ["Ga", 0.0, 0.5, 0.4959], ["Ga", 0.1667, 0.8333, 0.4959], ["Ga", 0.0, 0.0, 0.4959], ["Ga", 0.1667, 0.3333, 0.4959], ["Ga", 0.3333, 0.6667, 0.4959], ["Ga", 0.3333, 0.1667, 0.4959], ["Ga", 0.5, 0.5, 0.4959], ["Ga", 0.6667, 0.8333, 0.4959], ["Ga", 0.5, 0.0, 0.4959], ["Ga", 0.6667, 0.3333, 0.4959], ["Ga", 0.8333, 0.6667, 0.4959], ["Ga", 0.8333, 0.1667, 0.4959], ["N", 0.1667, 0.6667, 0.482], ["N", 0.3333, 1.0, 0.482], ["N", 0.1667, 0.1667, 0.482], ["N", 0.3333, 0.5, 0.482], ["N", 0.5, 0.8333, 0.482], ["N", 0.5, 0.3333, 0.482], ["N", 0.6667, 0.6667, 0.482], ["N", 0.8333, 1.0, 0.482], ["N", 0.6667, 0.1667, 0.482], ["N", 0.8333, 0.5, 0.482], ["N", 0.0, 0.8333, 0.482], ["N", 1.0, 0.3333, 0.482], ["Ga", 0.1667, 0.6667, 0.4395], ["Ga", 0.3333, 1.0, 0.4395], ["Ga", 0.1667, 0.1667, 0.4395], ["Ga", 0.3333, 0.5, 0.4395], ["Ga", 0.5, 0.8333, 0.4395], ["Ga", 0.5, 0.3333, 0.4395], ["Ga", 0.6667, 0.6667, 0.4395], ["Ga", 0.8333, 1.0, 0.4395], ["Ga", 0.6667, 0.1667, 0.4395], ["Ga", 0.8333, 0.5, 0.4395], ["Ga", 0.0, 0.8333, 0.4395], ["Ga", 1.0, 0.3333, 0.4395], ["N", 0.0, 0.5, 0.4257], ["N", 0.1667, 0.8333, 0.4257], ["N", 0.0, 0.0, 0.4257], ["N", 0.1667, 0.3333, 0.4257], ["N", 0.3333, 0.6667, 0.4257], ["N", 0.3333, 0.1667, 0.4257], ["N", 0.5, 0.5, 0.4257], ["N", 0.6667, 0.8333, 0.4257], ["N", 0.5, 0.0, 0.4257], ["N", 0.6667, 0.3333, 0.4257], ["N", 0.8333, 0.6667, 0.4257], ["N", 0.8333, 0.1667, 0.4257], ["Ga", 0.0, 0.5, 0.3832], ["Ga", 0.1667, 0.8333, 0.3832], ["Ga", 0.0, 0.0, 0.3832], ["Ga", 0.1667, 0.3333, 0.3832], ["Ga", 0.3333, 0.6667, 0.3832], ["Ga", 0.3333, 0.1667, 0.3832], ["Ga", 0.5, 0.5, 0.3832], ["Ga", 0.6667, 0.8333, 0.3832], ["Ga", 0.5, 0.0, 0.3832], ["Ga", 0.6667, 0.3333, 0.3832], ["Ga", 0.8333, 0.6667, 0.3832], ["Ga", 0.8333, 0.1667, 0.3832], ["N", 0.1667, 0.6667, 0.3693], ["N", 0.3333, 1.0, 0.3693], ["N", 0.1667, 0.1667, 0.3693], ["N", 0.3333, 0.5, 0.3693], ["N", 0.5, 0.8333, 0.3693], ["N", 0.5, 0.3333, 0.3693], ["N", 0.6667, 0.6667, 0.3693], ["N", 0.8333, 1.0, 0.3693], ["N", 0.6667, 0.1667, 0.3693], ["N", 0.8333, 0.5, 0.3693], ["N", 0.0, 0.8333, 0.3693], ["N", 1.0, 0.3333, 0.3693], ["H", 0.3333, 1.0, 0.3472], ["H", 0.1667, 0.1667, 0.3472], ["H", 0.3333, 0.5, 0.3472], ["H", 0.5, 0.8333, 0.3472], ["H", 0.6667, 0.6667, 0.3472], ["H", 0.6667, 0.1667, 0.3472], ["H", 0.8333, 0.5, 0.3472], ["H", 0.0, 0.8333, 0.3472], ["H", 1.0, 0.3333, 0.3472], ["Ga", 0.004, 0.5012, 0.0003], ["Ga", 0.1656, 0.838, 0.0044], ["Ga", 1.0, 0.0034, 0.0038], ["Ga", 0.1658, 0.3304, 0.9966], ["Ga", 0.3324, 0.6698, 0.9977], ["Ga", 0.3326, 0.169, 0.9974], ["Ga", 0.4985, 0.4994, 0.9986], ["Ga", 0.6688, 0.8388, 0.9992], ["Ga", 0.4961, 0.9971, 0.0034], ["Ga", 0.6686, 0.3251, 0.999], ["Ga", 0.8373, 0.6684, 0.0005], ["Ga", 0.8351, 0.1717, 0.0003], ["N", 0.1677, 0.6703, 0.0141], ["N", 0.3332, 0.005, 0.0157], ["N", 0.1705, 0.1711, 0.014], ["N", 0.3313, 0.5001, 0.0121], ["N", 0.5001, 0.8305, 0.0138], ["N", 0.5045, 0.334, 0.0121], ["N", 0.6675, 0.6688, 0.0118], ["N", 0.831, 0.0032, 0.0152], ["N", 0.6659, 0.1636, 0.0146], ["N", 0.8326, 0.4965, 0.0125], ["N", 0.9982, 0.8343, 0.0165], ["N", 0.0038, 0.3348, 0.0138], ["Ga", 0.1674, 0.6667, 0.0565], ["Ga", 0.3334, 0.0018, 0.0572], ["Ga", 0.1685, 0.1687, 0.0561], ["Ga", 0.3322, 0.4995, 0.055], ["Ga", 0.4998, 0.8319, 0.0562], ["Ga", 0.5005, 0.333, 0.0553], ["Ga", 0.6665, 0.6671, 0.0555], ["Ga", 0.8323, 0.0004, 0.0569], ["Ga", 0.6672, 0.1668, 0.0568], ["Ga", 0.8332, 0.4992, 0.0558], ["Ga", 0.9995, 0.8334, 0.0578], ["Ga", 0.0015, 0.3332, 0.056], ["N", 0.0, 0.5, 0.0702], ["N", 0.1667, 0.8333, 0.0702], ["N", 0.0, 0.0, 0.0702], ["N", 0.1667, 0.3333, 0.0702], ["N", 0.3333, 0.6667, 0.0702], ["N", 0.3333, 0.1667, 0.0702], ["N", 0.5, 0.5, 0.0702], ["N", 0.6667, 0.8333, 0.0702], ["N", 0.5, 0.0, 0.0702], ["N", 0.6667, 0.3333, 0.0702], ["N", 0.8333, 0.6667, 0.0702], ["N", 0.8333, 0.1667, 0.0702], ["Ga", 0.0, 0.5, 0.1127], ["Ga", 0.1667, 0.8333, 0.1127], ["Ga", 0.0, 0.0, 0.1127], ["Ga", 0.1667, 0.3333, 0.1127], ["Ga", 0.3333, 0.6667, 0.1127], ["Ga", 0.3333, 0.1667, 0.1127], ["Ga", 0.5, 0.5, 0.1127], ["Ga", 0.6667, 0.8333, 0.1127], ["Ga", 0.5, 0.0, 0.1127], ["Ga", 0.6667, 0.3333, 0.1127], ["Ga", 0.8333, 0.6667, 0.1127], ["Ga", 0.8333, 0.1667, 0.1127], ["N", 0.1667, 0.6667, 0.1265], ["N", 0.3333, 1.0, 0.1265], ["N", 0.1667, 0.1667, 0.1265], ["N", 0.3333, 0.5, 0.1265], ["N", 0.5, 0.8333, 0.1265], ["N", 0.5, 0.3333, 0.1265], ["N", 0.6667, 0.6667, 0.1265], ["N", 0.8333, 1.0, 0.1265], ["N", 0.6667, 0.1667, 0.1265], ["N", 0.8333, 0.5, 0.1265], ["N", 0.0, 0.8333, 0.1265], ["N", 1.0, 0.3333, 0.1265], ["Ga", 0.1667, 0.6667, 0.169], ["Ga", 0.3333, 1.0, 0.169], ["Ga", 0.1667, 0.1667, 0.169], ["Ga", 0.3333, 0.5, 0.169], ["Ga", 0.5, 0.8333, 0.169], ["Ga", 0.5, 0.3333, 0.169], ["Ga", 0.6667, 0.6667, 0.169], ["Ga", 0.8333, 1.0, 0.169], ["Ga", 0.6667, 0.1667, 0.169], ["Ga", 0.8333, 0.5, 0.169], ["Ga", 0.0, 0.8333, 0.169], ["Ga", 1.0, 0.3333, 0.169], ["N", 0.0, 0.5, 0.1829], ["N", 0.1667, 0.8333, 0.1829], ["N", 0.0, 0.0, 0.1829], ["N", 0.1667, 0.3333, 0.1829], ["N", 0.3333, 0.6667, 0.1829], ["N", 0.3333, 0.1667, 0.1829], ["N", 0.5, 0.5, 0.1829], ["N", 0.6667, 0.8333, 0.1829], ["N", 0.5, 0.0, 0.1829], ["N", 0.6667, 0.3333, 0.1829], ["N", 0.8333, 0.6667, 0.1829], ["N", 0.8333, 0.1667, 0.1829], ["Ga", 0.0, 0.5, 0.2253], ["Ga", 0.1667, 0.8333, 0.2253], ["Ga", 0.0, 0.0, 0.2253], ["Ga", 0.1667, 0.3333, 0.2253], ["Ga", 0.3333, 0.6667, 0.2253], ["Ga", 0.3333, 0.1667, 0.2253], ["Ga", 0.5, 0.5, 0.2253], ["Ga", 0.6667, 0.8333, 0.2253], ["Ga", 0.5, 0.0, 0.2253], ["Ga", 0.6667, 0.3333, 0.2253], ["Ga", 0.8333, 0.6667, 0.2253], ["Ga", 0.8333, 0.1667, 0.2253], ["N", 0.1667, 0.6667, 0.2392], ["N", 0.3333, 1.0, 0.2392], ["N", 0.1667, 0.1667, 0.2392], ["N", 0.3333, 0.5, 0.2392], ["N", 0.5, 0.8333, 0.2392], ["N", 0.5, 0.3333, 0.2392], ["N", 0.6667, 0.6667, 0.2392], ["N", 0.8333, 1.0, 0.2392], ["N", 0.6667, 0.1667, 0.2392], ["N", 0.8333, 0.5, 0.2392], ["N", 0.0, 0.8333, 0.2392], ["N", 1.0, 0.3333, 0.2392], ["H", 0.3333, 1.0, 0.2613], ["H", 0.1667, 0.1667, 0.2613], ["H", 0.3333, 0.5, 0.2613], ["H", 0.5, 0.8333, 0.2613], ["H", 0.6667, 0.6667, 0.2613], ["H", 0.6667, 0.1667, 0.2613], ["H", 0.8333, 0.5, 0.2613], ["H", 0.0, 0.8333, 0.2613], ["H", 1.0, 0.3333, 0.2613], ["N", 0.7108, 0.0661, 0.8448], ["O", 0.1283, 0.967, 0.6888], ["Si", 0.8435, 0.0171, 0.9499], ["N", 0.6583, 0.1948, 0.7948], ["O", 0.5106, 0.6893, 0.9139], ["Sc", 0.1585, 0.1245, 0.9266], ["Si", 0.5505, 0.723, 0.8789], ["O", 0.3684, 0.9962, 0.6936], ["N", 0.4708, 0.0716, 0.8618], ["Sc", 0.4856, 0.3343, 0.6777], ["N", 0.2874, 0.6226, 0.6493], ["N", 0.9754, 0.9872, 0.9633], ["O", 0.1846, 0.9412, 0.7689], ["Si", 0.0962, 0.5264, 0.7978], ["O", 0.8919, 0.6948, 0.6445], ["O", 0.9841, 0.2602, 0.6938], ["Sc", 0.0929, 0.4528, 0.6762], ["N", 0.6403, 0.0791, 0.9108], ["N", 0.7352, 0.3147, 0.747], ["O", 0.583, 0.4785, 0.8369], ["O", 0.8918, 0.6983, 0.9623], ["N", 0.2894, 0.0806, 0.821], ["Si", 0.0653, 0.6774, 0.8425], ["Sc", 0.1661, 0.1785, 0.8571], ["Si", 0.791, 0.7233, 0.7291], ["Sc", 0.8687, 0.0224, 0.8195], ["O", 0.4875, 0.2619, 0.9016], ["Sc", 0.1508, 0.8428, 0.8926], ["O", 0.1752, 0.5022, 0.916], ["O", 0.2197, 0.8606, 0.6485], ["O", 0.1802, 0.4441, 0.7907], ["O", 0.6694, 0.2815, 0.957], ["N", 0.4525, 0.0689, 0.7481], ["Si", 0.3459, 0.9664, 0.8348], ["O", 0.6395, 0.7023, 0.739], ["O", 0.0532, 0.211, 0.8216], ["O", 0.891, 0.1989, 0.7639], ["O", 0.9796, 0.0054, 0.8564], ["O", 0.4263, 0.5848, 0.8628], ["Sc", 0.8236, 0.5218, 0.6687], ["O", 0.9608, 0.6865, 0.8192], ["O", 0.9709, 0.4842, 0.6487], ["N", 0.337, 0.1548, 0.956], ["O", 0.2414, 0.0789, 0.8855], ["O", 0.511, 0.9482, 0.648], ["Si", 0.3996, 0.1026, 0.8917], ["N", 0.2079, 0.8282, 0.8509], ["Sc", 0.029, 0.3024, 0.9239], ["Sc", 0.8932, 0.5381, 0.9109], ["Sc", 0.8437, 0.1242, 0.7236], ["O", 0.4857, 0.61, 0.8058], ["O", 0.4498, 0.972, 0.9645], ["Sc", 0.3608, 0.8078, 0.6731], ["O", 0.8067, 0.7014, 0.6957], ["N", 0.3229, 0.6735, 0.9565], ["Si", 0.4881, 0.984, 0.7219], ["N", 0.3459, 0.9601, 0.9152], ["Sc", 0.4747, 0.275, 0.8193], ["O", 0.2934, 0.5106, 0.6973], ["Sc", 0.4364, 0.6531, 0.7263], ["Sc", 0.9049, 0.8583, 0.6677], ["Si", 0.6058, 0.0363, 0.8732], ["Sc", 0.775, 0.6547, 0.8389], ["Si", 0.3665, 0.3161, 0.7521], ["O", 0.1516, 0.254, 0.8979], ["N", 0.7073, 0.7556, 0.8675], ["Sc", 0.2487, 0.0439, 0.7268], ["N", 0.2181, 0.2131, 0.7753], ["Si", 0.4491, 0.5139, 0.8337], ["O", 0.1594, 0.6717, 0.7805], ["Sc", 0.675, 0.9514, 0.67], ["Si", 0.7838, 0.4558, 0.7261], ["Si", 0.9715, 0.1565, 0.6646], ["Si", 0.6207, 0.0332, 0.8115], ["Sc", 0.3581, 0.5239, 0.9342], ["O", 0.7312, 0.8363, 0.6452], ["N", 0.4606, 0.4822, 0.6534], ["O", 0.8756, 0.0137, 0.6893], ["O", 0.6607, 0.4251, 0.7028], ["Si", 0.7396, 0.2095, 0.9346], ["O", 0.6512, 0.365, 0.6486], ["O", 0.1676, 0.3119, 0.9557], ["O", 0.3395, 0.146, 0.6506], ["N", 0.0178, 0.8898, 0.9151], ["Si", 0.2586, 0.9981, 0.6683], ["O", 0.8625, 0.3391, 0.9153], ["Sc", 0.5919, 0.5746, 0.7761], ["N", 0.44, 0.9338, 0.8099], ["O", 0.9224, 0.5042, 0.7063], ["Si", 0.1796, 0.0546, 0.7923], ["O", 0.482, 0.4793, 0.9587], ["O", 0.7186, 0.5149, 0.9183], ["O", 0.6862, 0.8854, 0.9582], ["O", 0.9317, 0.4293, 0.7902], ["O", 0.0166, 0.0492, 0.6458], ["O", 0.0978, 0.5548, 0.8329], ["O", 0.8982, 0.0622, 0.9166], ["O", 0.7962, 0.5893, 0.747], ["Si", 0.3942, 0.5764, 0.6678], ["Si", 0.5738, 0.2206, 0.7642], ["Sc", 0.326, 0.8565, 0.7713], ["O", 0.7039, 0.9682, 0.7944], ["Si", 0.8183, 0.2842, 0.7755], ["N", 0.3185, 0.3479, 0.8282], ["O", 0.5212, 0.8596, 0.8805], ["O", 0.8284, 0.1355, 0.6472], ["O", 0.0295, 0.4971, 0.961], ["N", 0.5066, 0.3281, 0.7745], ["Sc", 0.955, 0.7792, 0.7804], ["Sc", 0.5576, 0.3666, 0.9368], ["Sc", 0.8728, 0.9089, 0.8888], ["O", 0.9616, 0.6398, 0.8719], ["O", 0.9201, 0.8573, 0.7433], ["O", 0.0126, 0.9666, 0.7998], ["N", 0.3812, 0.8085, 0.7289], ["O", 0.4024, 0.4788, 0.7521], ["N", 0.8389, 0.1668, 0.9589], ["N", 0.3523, 0.2452, 0.7189], ["Sc", 0.4978, 0.8732, 0.9276], ["O", 0.1632, 0.8816, 0.9638], ["N", 0.6455, 0.0331, 0.7087], ["Si", 0.1615, 0.6028, 0.9407], ["O", 0.1036, 0.6877, 0.9226], ["Si", 0.9993, 0.8515, 0.9501], ["Si", 0.33, 0.0006, 0.9497], ["Si", 0.19, 0.3107, 0.8019], ["O", 0.1062, 0.3067, 0.6489], ["O", 0.5057, 0.7335, 0.6836], ["O", 0.7652, 0.7093, 0.7987]]}, "definitions": "The barrier for holes is the channel's valence edge less the insulator's, and that for electrons is the insulator's conduction edge less the channel's. By our own rule, the glass's valence edge passes over one filled level for every 20 anions, which in oxides usually puts it 0.2 to 0.7 eV under the highest, and with nitrogen can put it further. Its conduction edge passes over up to as many empty levels that are spread over fewer than ten atoms.", "run_times": ["r²SCAN and HSE06 on the channel's crystal (4 atoms): 11 s on 16 vCPUs (Intel Xeon).", "melt, quench and vibrations of the glass with PET-MAD, 6 runs (116 atoms): 2,148 to 4,333 s each on 4 vCPUs (AMD EPYC).", "r²SCAN relaxation of the glass in the DFT code, 6 runs (116 atoms): 137 to 401 s each on 16 vCPUs (AMD EPYC, Intel Xeon).", "levels of the glass in the DFT code, once with HSE06 and twice with dielectric-dependent PBE0, 6 runs (116 atoms): 233 to 393 s each on 16 vCPUs (AMD EPYC, Intel Xeon).", "melt and quench of the insulator on the channel with PET-MAD, 10 runs (297 atoms): 944 to 4,767 s each on 16 vCPUs (AMD EPYC, Intel Xeon).", "r²SCAN relaxation of the stack in the DFT code, 10 runs (387 atoms): 344 to 1,534 s each on 16 vCPUs (AMD EPYC, Intel Xeon)."]}